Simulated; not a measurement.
{"series": "Core levels of the products of the adsorption of the compounds MMe3 on bare Si₀.₅Ge₀.₅(100), with buckled dimers (p(2×2))", "what_changes": "the central atom M", "about": "These values are gathered from the members' own records, and the series may have further members that aren't given here. A pair of members is compared in the methods that have both. The methods disagree on it if two put it in opposite orders, each by more than any stated margin, and it's otherwise too close to tell if one is within that margin. Signs are counted likewise. A percentage is null where the mean size is within the margin. Agreement between methods doesn't show that they're right.", "quantities": [{"quantity": "shift of the named atom's line from the free molecule's, in eV", "methods_and_checks": ["Plane-wave PAW DFT in VASP 6.6.1, as the difference of total energies with and without a core hole, corrected on a surface for the hole's periodic images. Each functional takes the same structure, which r²SCAN+rVV10 in our DFT code relaxed, mostly from a learned potential's proposal. Each element's binding energies are tied to one measured line, so the functionals' agreement on their size shows little, and it's their changes between members that test them. The runs have a frozen core, and on our test molecules r²SCAN's 2p shifts of Al, Si, P and S were on average 6 to 7% larger than all-electron PySCF's, by up to 0.6 eV, and some metals' were off by as large a share or more. A small shift whose initial- and final-state parts nearly cancel can be off by a larger one. A member with unlike atoms of an element gives the sort that its note names. Unless the quantity names an element, that atom can be of another element from one member to the next, as the one that binds comes first. Outside metals each face has its own zero, its vacuum level, so a change of binding energy between faces includes that of their potentials, and spectra wouldn't show it as it stands. Members can differ in their site and coverage, and their own records have the known errors."], "members": [{"member": "AlMe3", "note": "2p3/2 of Al in C2H6Al, bonded to 2 C, and to Ge and Si of the surface; counted from free AlMe3's Al bonded to 3 C; its sort is unchecked against measurements", "r²SCAN": -0.3, "HSE06": -0.26, "PBEsol": -0.49}, {"member": "GaMe3", "note": "2p3/2 of Ga in C2H6Ga, bonded to 2 C, and to Ge of the surface; counted from free GaMe3's Ga bonded to 3 C; its sort is unchecked against measurements", "r²SCAN": -1.11, "HSE06": -1.1, "PBEsol": -1.22}, {"member": "InMe3", "note": "3d5/2 of In in CH3In, bonded to C, and to Si and Ge of the surface; counted from free InMe3's In bonded to 3 C; its sort is unchecked against measurements", "r²SCAN": -1.16, "HSE06": -1.13, "PBEsol": -1.3}], "agreement": {"margin": 0.1, "all methods": {"on_each_member's_sign": {"agree": 3, "disagree": 0}, "on_each_pair's_order": {"agree": 2, "disagree": 0, "too_close_to_tell": 1}}, "HSE06 against r²SCAN": {"on_each_member's_sign": {"agree": 3, "disagree": 0}, "on_each_pair's_order": {"agree": 2, "disagree": 0, "too_close_to_tell": 1}, "mean_difference": 0.0267, "mean_absolute_difference_as_percent_of_the_mean_size": 3.1, "mean_absolute_difference_in_changes_between_members_as_percent_of_their_mean_size": 3.5}, "PBEsol against r²SCAN": {"on_each_member's_sign": {"agree": 3, "disagree": 0}, "on_each_pair's_order": {"agree": 2, "disagree": 0, "too_close_to_tell": 1}, "mean_difference": -0.147, "mean_absolute_difference_as_percent_of_the_mean_size": 17.1, "mean_absolute_difference_in_changes_between_members_as_percent_of_their_mean_size": 9.3}}}, {"quantity": "C 1s binding energy from the clean face's vacuum level, in eV", "methods_and_checks": ["Plane-wave PAW DFT in VASP 6.6.1, as the difference of total energies with and without a core hole, corrected on a surface for the hole's periodic images. Each functional takes the same structure, which r²SCAN+rVV10 in our DFT code relaxed, mostly from a learned potential's proposal. Each element's binding energies are tied to one measured line, so the functionals' agreement on their size shows little, and it's their changes between members that test them. The runs have a frozen core, and on our test molecules r²SCAN's 2p shifts of Al, Si, P and S were on average 6 to 7% larger than all-electron PySCF's, by up to 0.6 eV, and some metals' were off by as large a share or more. A small shift whose initial- and final-state parts nearly cancel can be off by a larger one. A member with unlike atoms of an element gives the sort that its note names. Unless the quantity names an element, that atom can be of another element from one member to the next, as the one that binds comes first. Outside metals each face has its own zero, its vacuum level, so a change of binding energy between faces includes that of their potentials, and spectra wouldn't show it as it stands. Members can differ in their site and coverage, and their own records have the known errors."], "members": [{"member": "AlMe3", "note": "1s of C in CH3, bonded to 3 H, and to Si of the surface; its sort is unchecked against measurements", "r²SCAN": 288.84, "HSE06": 288.81, "PBEsol": 288.83}, {"member": "GaMe3", "note": "1s of C in CH3, bonded to 3 H, and to Si of the surface; its sort is unchecked against measurements", "r²SCAN": 288.81, "HSE06": 288.78, "PBEsol": 288.8}, {"member": "InMe3", "note": "1s of C in CH3, bonded to 3 H, and to Si of the surface; its sort is unchecked against measurements", "r²SCAN": 288.89, "HSE06": 288.87, "PBEsol": 288.87}], "agreement": {"margin": 0.1, "all methods": {"on_each_member's_sign": {"agree": 3, "disagree": 0}, "on_each_pair's_order": {"agree": 0, "disagree": 0, "too_close_to_tell": 3}}, "HSE06 against r²SCAN": {"on_each_member's_sign": {"agree": 3, "disagree": 0}, "on_each_pair's_order": {"agree": 0, "disagree": 0, "too_close_to_tell": 3}, "mean_difference": -0.0267, "mean_absolute_difference_as_percent_of_the_mean_size": 0.0, "mean_absolute_difference_in_changes_between_members_as_percent_of_their_mean_size": null}, "PBEsol against r²SCAN": {"on_each_member's_sign": {"agree": 3, "disagree": 0}, "on_each_pair's_order": {"agree": 0, "disagree": 0, "too_close_to_tell": 3}, "mean_difference": -0.0133, "mean_absolute_difference_as_percent_of_the_mean_size": 0.0, "mean_absolute_difference_in_changes_between_members_as_percent_of_their_mean_size": null}}}, {"quantity": "shift from the substrate's own line, of a surface atom that the species has changed, in eV", "methods_and_checks": ["Plane-wave PAW DFT in VASP 6.6.1, as the difference of total energies with and without a core hole, corrected on a surface for the hole's periodic images. Each functional takes the same structure, which r²SCAN+rVV10 in our DFT code relaxed, mostly from a learned potential's proposal. Each element's binding energies are tied to one measured line, so the functionals' agreement on their size shows little, and it's their changes between members that test them. The runs have a frozen core, and on our test molecules r²SCAN's 2p shifts of Al, Si, P and S were on average 6 to 7% larger than all-electron PySCF's, by up to 0.6 eV, and some metals' were off by as large a share or more. A small shift whose initial- and final-state parts nearly cancel can be off by a larger one. A member with unlike atoms of an element gives the sort that its note names. Unless the quantity names an element, that atom can be of another element from one member to the next, as the one that binds comes first. Outside metals each face has its own zero, its vacuum level, so a change of binding energy between faces includes that of their potentials, and spectra wouldn't show it as it stands. Members can differ in their site and coverage, and their own records have the known errors."], "members": [{"member": "AlMe3", "note": "2p3/2 of surface Si bonded to 3 Ge, and to C of the species; its sort is unchecked against measurements", "r²SCAN": 0.14, "HSE06": 0.14, "PBEsol": 0.12}, {"member": "GaMe3", "note": "3d5/2 of surface Ge bonded to 3 Si, and to Ga of the species; its sort is unchecked against measurements", "r²SCAN": -0.1, "HSE06": -0.07, "PBEsol": -0.08}, {"member": "InMe3", "note": "2p3/2 of surface Si bonded to 3 Ge, and to C of the species; its sort is unchecked against measurements", "r²SCAN": 0.12, "HSE06": 0.12, "PBEsol": 0.1}], "agreement": {"margin": 0.1, "all methods": {"on_each_member's_sign": {"agree": 1, "disagree": 0, "too_close_to_tell": 2}, "on_each_pair's_order": {"agree": 2, "disagree": 0, "too_close_to_tell": 1}}, "HSE06 against r²SCAN": {"on_each_member's_sign": {"agree": 2, "disagree": 0, "too_close_to_tell": 1}, "on_each_pair's_order": {"agree": 2, "disagree": 0, "too_close_to_tell": 1}, "mean_difference": 0.01, "mean_absolute_difference_as_percent_of_the_mean_size": 8.3, "mean_absolute_difference_in_changes_between_members_as_percent_of_their_mean_size": 12.5}, "PBEsol against r²SCAN": {"on_each_member's_sign": {"agree": 1, "disagree": 0, "too_close_to_tell": 2}, "on_each_pair's_order": {"agree": 2, "disagree": 0, "too_close_to_tell": 1}, "mean_difference": -0.00667, "mean_absolute_difference_as_percent_of_the_mean_size": 16.7, "mean_absolute_difference_in_changes_between_members_as_percent_of_their_mean_size": 16.7}}}]}